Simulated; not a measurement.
{"material": "amorphous SiO₂/largely crystalline HfO₂ with an oxide layer of 75% Al and 25% P", "family": "dipole layers between amorphous silica and largely crystalline hafnia", "design": {"dopant": "Al", "codopant": "P", "share": 25}, "added_cations_1e14_per_cm2": {"Al": 5.44, "P": 1.81}, "method": "Learned potentials made this structure. NEP89 quenched the two films, and PET-MAD relaxed them, and then, with every mass set to 25 u, melted the middle of the stack at 5000 K, held it at 3200 K for 4.5 ps, cooled it to 1400 K in 9 ps and then to 100 K, and relaxed it. r²SCAN at 500 eV (PAW, Γ point, dipole correction) then relaxed it for up to 12 steps, towards 0.12 eV/Å. Atoms tagged 0 stayed where the potentials put them, and those tagged 2 moved as one body. The undoped stacks' and crystalline oxides' values were calculated beforehand in the DFT code, with the same PAW files. A threshold shift is the vacuum step of a blank, which is the same stack with a layer of HfO₂, less this stack's. In trials with P alone, no chain of bonds joined the silica to the hafnia in 3 of 16 cells. The shift of such a cell is that of two separate faces with the oxide between them, and not of a bonded gate stack.", "check_against_measurements": "This method missed its check: for six elements, differences between mean shifts were 0.32 V off, where 0.25 was allowed and predicting no change gives 0.44. That supports a large change's direction, and not its size. The other quantities are unchecked. Measured with Al alone, in other stacks: +40 mV for each 10¹⁴/cm² (Suarez-Segovia et al., IEEE Electron Device Letters), and +0.12 V for 0.56 nm of its oxide (Zheng et al., IEEE Transactions on Electron Devices, 2022). No measured shift was compared for P.", "limits": "There is no silicon channel, gate metal or fixed charge, and the layer was put at the interface by hand. The potentials have no explicit long-range electrostatics. PET-MAD's energies favour large dipoles more than r²SCAN's do, so it probably exaggerates differences between layers. The slab's free faces can set its gap. The melt's height is fixed by an assumed volume for each oxide, which the added thickness mostly repeats.", "note": "This is one small glass. Its step scatters from glass to glass by 0.6 to 1.2 V, depending on the layer, so only the mean of many is a prediction. A state's shares are as the DFT code divides it among the atoms, and another division would give other shares.", "zero_of_the_shifts": "The blank only adds HfO₂ to HfO₂, which should shift nothing, yet its vacuum step lies 0.26 ± 0.05 V from that of the stack with no layer, for an unknown cause. So the zero of these shifts is unsure by about that much, and those from the blank were mostly more negative than the measured ones.", "threshold_shift_of_all_cells_V": {"mean": 0.041, "standard_error": 0.094, "cells": 127, "mean_from_the_stack_with_no_layer": 0.302}, "r2SCAN": {"vacuum_step_hafnia_less_silica_eV": -1.928, "slab_gap_eV": 4.025, "highest_filled_state_shares": {"O": 0.96, "Si": 0.0, "Hf": 0.04, "Al": 0.0, "P": 0.0}, "lowest_empty_state_shares": {"O": 0.39, "Si": 0.0, "Hf": 0.6, "Al": 0.01, "P": 0.0}, "threshold_shift_V": 0.901, "largest_force_left_eV_per_angstrom": 0.429, "dopants": {"Al": {"effective_coordination_number": 4.01, "oxygen_bond_angstrom": 1.78, "share_of_its_oxygens_on_Si": 0.33, "share_of_its_oxygens_on_Hf": 0.43}, "P": {"effective_coordination_number": 3.99, "oxygen_bond_angstrom": 1.53, "share_of_its_oxygens_on_Si": 0.12, "share_of_its_oxygens_on_Hf": 0.25}}, "Si_O_Si_bridges": 44, "oxygens_on_one_Si": 8, "O_O_bonds": 0}, "structure_from_the_learned_potentials": {"cell_angstrom": [10.5, 10.5, 29.0], "elements": "O Si O Si O O O O O O Si O Si O O O O Si O Si O O O Si O O Si O O O O Si Si Si O O Si O Si O O O O O O O Si Si Si O Si O Si Si O Si O O O O Si O Si Si O O O O O O Si O O Hf O O O O O O O Hf O O Hf O O Hf Hf Hf Hf O O O O O Hf O O O O O Hf O Hf Hf Hf O Hf O Hf Hf O O O Hf O Hf Hf O O O O Hf O O O O O O Hf O O Hf O O Hf O O Hf Hf O O O O Al O Al O P O O O O P Al O O O Al Al O O O Al O", "tags": "1000110001011011010110111001100111110001110011100010011110000100000001001121121222111222111222112121122121211221121121122122122221122211211222111111111111111111111111", "positions_angstrom": [[1.0, 3.518, 9.924], [8.499, 0.38, 6.507], [6.005, 5.307, 8.1], [9.253, 5.872, 7.042], [6.047, 2.5, 11.879], [7.074, 3.603, 9.807], [2.183, 1.842, 8.288], [8.112, 10.235, 7.95], [0.698, 2.908, 6.368], [6.241, 9.092, 9.563], [9.8, 2.844, 7.215], [6.428, 7.169, 11.426], [0.987, 2.008, 9.4], [5.594, 0.103, 7.481], [2.309, 4.776, 11.634], [8.584, 2.418, 11.672], [1.512, 9.627, 7.957], [6.172, 8.765, 11.168], [10.091, 1.973, 8.551], [9.538, 6.816, 9.866], [4.453, 4.158, 9.958], [7.318, 10.379, 5.495], [6.9, 1.047, 9.81], [3.852, 4.997, 11.236], [7.332, 9.548, 11.977], [7.854, 5.862, 6.21], [1.434, 7.113, 6.193], [10.258, 9.976, 12.539], [2.701, 8.531, 9.919], [1.994, 0.681, 5.928], [9.397, 4.352, 7.581], [0.747, 0.695, 12.246], [9.564, 3.12, 12.815], [0.847, 4.72, 10.97], [9.477, 8.272, 10.492], [4.632, 8.975, 11.665], [5.011, 2.874, 6.292], [5.503, 6.865, 5.992], [4.252, 7.87, 6.0], [8.484, 5.839, 10.641], [2.298, 7.894, 12.482], [1.03, 0.98, 10.658], [9.069, 6.907, 8.306], [4.816, 9.271, 5.284], [0.461, 6.067, 10.158], [3.973, 6.549, 10.872], [5.97, 3.747, 12.925], [2.5, 8.381, 8.348], [2.096, 2.129, 6.684], [8.59, 2.023, 6.485], [3.367, 7.992, 11.295], [5.71, 4.23, 5.711], [5.738, 3.947, 8.976], [7.617, 6.226, 11.917], [8.511, 7.244, 12.961], [7.218, 2.303, 10.778], [10.261, 4.428, 12.14], [1.685, 7.072, 7.813], [0.053, 6.23, 6.074], [9.991, 10.393, 6.201], [1.025, 9.971, 6.427], [4.619, 4.56, 12.592], [6.66, 10.376, 8.663], [6.28, 5.552, 6.499], [3.852, 8.416, 7.467], [5.303, 1.534, 5.41], [3.381, 3.003, 6.258], [5.571, 2.79, 7.837], [1.128, 8.597, 5.598], [0.229, 2.017, 13.013], [5.718, 0.02, 5.858], [2.946, 6.941, 5.507], [1.295, 4.697, 19.96], [4.56, 0.904, 18.248], [6.418, 9.291, 21.896], [9.624, 0.762, 17.437], [2.239, 0.489, 12.982], [6.415, 4.044, 21.897], [1.128, 7.069, 15.248], [8.168, 3.718, 23.708], [8.167, 8.97, 23.709], [4.665, 5.159, 22.191], [7.053, 0.491, 15.378], [3.199, 10.135, 17.68], [9.869, 4.345, 19.2], [9.916, 9.292, 21.893], [1.174, 1.276, 23.656], [8.166, 10.407, 22.183], [8.102, 10.068, 16.68], [2.972, 3.62, 19.555], [4.389, 6.379, 18.682], [9.919, 1.318, 21.702], [4.668, 1.276, 23.655], [2.914, 4.045, 21.898], [2.883, 7.451, 19.136], [5.159, 2.256, 16.716], [4.668, 10.406, 22.184], [3.566, 4.625, 17.842], [1.164, 3.716, 23.716], [0.94, 10.476, 19.993], [4.835, 10.121, 19.933], [6.417, 6.569, 21.706], [2.916, 7.822, 23.287], [6.176, 7.21, 19.16], [2.916, 2.569, 23.283], [10.328, 7.46, 16.587], [9.917, 2.572, 23.284], [9.887, 6.229, 18.252], [0.984, 1.958, 17.014], [1.162, 8.969, 23.71], [1.166, 5.157, 22.19], [9.686, 1.024, 19.582], [8.014, 8.257, 17.83], [2.919, 1.322, 21.696], [8.203, 10.199, 20.04], [7.791, 6.192, 18.08], [4.662, 3.716, 23.711], [6.567, 9.162, 19.503], [2.044, 9.186, 18.88], [9.92, 4.041, 21.897], [8.159, 1.279, 23.653], [8.645, 4.184, 17.508], [1.173, 6.529, 23.66], [1.165, 10.408, 22.182], [8.3, 2.612, 19.73], [2.921, 6.572, 21.703], [2.915, 9.297, 21.901], [9.916, 6.568, 21.706], [8.168, 6.528, 23.661], [8.971, 8.637, 15.438], [6.558, 3.564, 19.788], [6.415, 1.319, 21.697], [4.668, 8.966, 23.709], [6.417, 7.82, 23.288], [2.588, 9.387, 14.861], [8.052, 5.191, 19.936], [9.917, 7.824, 23.285], [0.411, 3.627, 16.332], [4.598, 4.91, 20.133], [6.414, 2.571, 23.281], [8.168, 5.158, 22.188], [4.667, 6.526, 23.665], [6.182, 4.718, 18.047], [4.901, 2.474, 19.519], [0.302, 2.566, 18.918], [2.358, 7.769, 14.201], [7.146, 4.914, 12.74], [8.981, 8.958, 11.982], [9.009, 3.532, 14.281], [2.752, 0.328, 14.442], [8.763, 6.055, 15.804], [6.396, 10.397, 17.9], [5.148, 5.136, 15.552], [6.044, 3.053, 14.354], [5.025, 6.66, 15.433], [9.309, 4.249, 15.836], [3.93, 7.009, 14.473], [4.759, 7.204, 16.847], [1.887, 1.19, 15.394], [4.987, 4.008, 16.878], [5.698, 1.551, 15.102], [2.698, 2.143, 18.177], [4.206, 0.779, 14.522], [0.614, 8.875, 17.644], [8.087, 7.279, 14.67], [6.368, 7.255, 14.96]]}, "structure_after_r2SCAN": {"cell_angstrom": [10.5, 10.5, 29.0], "elements": "O Si O Si O O O O O O Si O Si O O O O Si O Si O O O Si O O Si O O O O Si Si Si O O Si O Si O O O O O O O Si Si Si O Si O Si Si O Si O O O O Si O Si Si O O O O O O Si O O Hf O O O O O O O Hf O O Hf O O Hf Hf Hf Hf O O O O O Hf O O O O O Hf O Hf Hf Hf O Hf O Hf Hf O O O Hf O Hf Hf O O O O Hf O O O O O O Hf O O Hf O O Hf O O Hf Hf O O O O Al O Al O P O O O O P Al O O O Al Al O O O Al O", "tags": "1000110001011011010110111001100111110001110011100010011110000100000001001121121222111222111222112121122121211221121121122122122221122211211222111111111111111111111111", "positions_angstrom": [[1.042, 3.433, 9.994], [8.499, 0.38, 6.507], [6.005, 5.307, 8.1], [9.253, 5.872, 7.042], [6.262, 2.46, 12.089], [7.014, 3.601, 9.897], [2.183, 1.842, 8.288], [8.112, 10.235, 7.95], [0.698, 2.908, 6.368], [6.274, 9.061, 9.527], [9.8, 2.844, 7.215], [6.5, 7.124, 11.355], [0.989, 1.962, 9.379], [5.594, 0.103, 7.481], [2.358, 4.794, 11.633], [8.72, 2.349, 11.517], [1.512, 9.627, 7.957], [6.236, 8.724, 11.123], [10.091, 1.973, 8.551], [9.61, 6.772, 9.827], [4.422, 4.106, 9.918], [7.318, 10.379, 5.495], [6.854, 1.039, 9.839], [3.878, 4.998, 11.169], [7.415, 9.499, 11.91], [7.854, 5.862, 6.21], [1.434, 7.113, 6.193], [10.338, 9.921, 12.517], [2.738, 8.562, 9.902], [1.994, 0.681, 5.928], [9.397, 4.352, 7.581], [0.845, 0.598, 12.14], [9.668, 3.015, 12.693], [0.902, 4.689, 10.962], [9.581, 8.228, 10.444], [4.701, 8.919, 11.638], [5.011, 2.874, 6.292], [5.503, 6.865, 5.992], [4.252, 7.87, 6.0], [8.557, 5.768, 10.579], [2.339, 7.806, 12.376], [1.037, 0.853, 10.551], [9.069, 6.907, 8.306], [4.816, 9.271, 5.284], [0.522, 6.003, 10.102], [4.034, 6.53, 10.749], [6.04, 3.835, 12.932], [2.5, 8.381, 8.348], [2.096, 2.129, 6.684], [8.59, 2.023, 6.485], [3.431, 7.962, 11.226], [5.71, 4.23, 5.711], [5.738, 3.947, 8.976], [7.707, 6.21, 11.839], [8.658, 7.208, 12.811], [7.261, 2.27, 10.797], [10.328, 4.398, 12.145], [1.685, 7.072, 7.813], [0.053, 6.23, 6.074], [9.991, 10.393, 6.201], [1.025, 9.971, 6.427], [4.693, 4.566, 12.503], [6.66, 10.376, 8.663], [6.28, 5.552, 6.499], [3.852, 8.416, 7.467], [5.303, 1.534, 5.41], [3.381, 3.003, 6.258], [5.571, 2.79, 7.837], [1.128, 8.597, 5.598], [0.369, 1.949, 12.894], [5.718, 0.02, 5.858], [2.946, 6.941, 5.507], [1.56, 4.602, 19.554], [4.762, 0.802, 17.938], [6.655, 9.224, 21.477], [9.857, 0.663, 17.043], [2.388, 0.361, 12.738], [6.653, 3.977, 21.478], [1.39, 6.964, 15.129], [8.406, 3.651, 23.289], [8.405, 8.902, 23.29], [4.903, 5.091, 21.772], [7.328, 0.538, 15.003], [3.395, 10.044, 17.374], [10.114, 4.247, 18.916], [10.154, 9.225, 21.473], [1.412, 1.208, 23.237], [8.404, 10.34, 21.764], [8.312, 10.031, 16.304], [3.269, 3.57, 19.088], [4.622, 6.257, 18.133], [10.157, 1.25, 21.282], [4.906, 1.208, 23.236], [3.151, 3.978, 21.479], [3.153, 7.272, 18.744], [5.424, 2.074, 16.476], [4.906, 10.339, 21.764], [3.919, 4.491, 17.302], [1.402, 3.649, 23.297], [1.197, 10.42, 19.63], [5.065, 9.965, 19.56], [6.654, 6.501, 21.287], [3.154, 7.755, 22.868], [6.403, 7.063, 18.661], [3.154, 2.502, 22.864], [10.552, 7.435, 16.415], [10.155, 2.504, 22.865], [10.124, 6.137, 17.976], [1.19, 1.896, 16.651], [1.4, 8.902, 23.291], [1.404, 5.089, 21.771], [9.928, 0.913, 19.179], [8.312, 8.151, 17.48], [3.157, 1.255, 21.276], [8.43, 10.097, 19.621], [8.039, 6.042, 17.706], [4.9, 3.649, 23.292], [6.814, 9.011, 19.093], [2.372, 9.068, 18.65], [10.157, 3.974, 21.478], [8.397, 1.212, 23.234], [8.964, 4.076, 17.212], [1.41, 6.461, 23.24], [1.403, 10.341, 21.763], [8.531, 2.489, 19.374], [3.159, 6.505, 21.284], [3.153, 9.229, 21.482], [10.154, 6.5, 21.287], [8.406, 6.46, 23.242], [9.279, 8.618, 15.158], [6.78, 3.432, 19.39], [6.652, 1.251, 21.278], [4.906, 8.898, 23.29], [6.655, 7.752, 22.869], [2.891, 9.301, 14.641], [8.258, 5.074, 19.577], [10.155, 7.757, 22.866], [0.669, 3.551, 15.901], [4.855, 4.86, 19.686], [6.652, 2.503, 22.862], [8.406, 5.09, 21.769], [4.904, 6.458, 23.246], [6.507, 4.483, 17.637], [5.083, 2.359, 19.233], [0.512, 2.479, 18.532], [2.582, 7.666, 14.067], [7.224, 4.955, 12.751], [9.069, 8.93, 11.909], [9.003, 3.354, 14.128], [2.995, 0.226, 14.163], [8.904, 5.99, 15.554], [6.6, 10.243, 17.516], [5.756, 5.478, 15.432], [5.898, 3.222, 14.45], [5.307, 6.924, 15.163], [9.546, 4.183, 15.554], [4.223, 6.968, 14.106], [4.791, 7.506, 16.478], [2.168, 1.109, 15.104], [5.414, 3.894, 16.262], [5.879, 1.468, 14.83], [2.916, 2.062, 17.806], [4.446, 0.706, 14.144], [0.895, 8.788, 17.464], [8.287, 7.303, 14.508], [6.593, 7.674, 14.735]]}, "run_times": ["melt and quench of 2 cells with the learned potential PET-MAD, 64 runs (166 atoms): 2,057 to 5,194 s each on 4 vCPUs (AMD EPYC, Intel Xeon).", "r²SCAN relaxation, 127 runs (166 atoms): 99 to 726 s each on 16 vCPUs (AMD EPYC, Intel Xeon).", "HSE06 single point, 4 runs (166 atoms): 439 to 823 s each on 16 vCPUs (AMD EPYC, Intel Xeon)."]}